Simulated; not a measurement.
{"formula": "BiCuOSe", "space_group": "P4/nmm", "property": "point defect", "of": {"defect": "Se on O's site"}, "method": {"name": "r²SCAN supercell at one k-point, searched from several starting structures in PBEsol, corrected for its size, and set against HSE06's band edges", "program": "VASP 6.6.1, with our DFT code for the band edges and the permittivity, and pydefect 0.10.1 for the correction"}, "notes": ["Charges from +2 to −2 were calculated, in a supercell of 64 atoms whose images lie 11.1 Å apart. There, at one mean-value k-point, away from Γ, VASP relaxed 15 defect structures with PBEsol, and then, with r²SCAN, the best at each charge that the defect held. A relaxation stops, often at its first step in the second functional, once it is predicted to gain under 4 meV more in the first or 8 meV in the second, and that gain is counted. One that runs out of steps may have up to 50 meV left. The size correction (after Kumagai and Oba) uses a static permittivity of 40 to 136 by axis.", "O₂ is taken as no richer than at 1000 K and 1 bar, and all else is at 0 K.", "An electron that might trap itself beside it wasn't sought. Only the nearest neighbours are listed, so longer bonds may be left out.", "The remaining notes are on the crystal's structure and ground state.", "The ground state's two gaps alone don't show whether spin–orbit coupling has inverted the bands.", "r²SCAN puts Cu's and Ag's filled d levels too high, so such a compound's gap is typically 0.6 to 1.1 eV too narrow, and can close.", "With spin–orbit coupling a gap in r²SCAN is usually too narrow, unless the bands are inverted, so it needn't be nearer the real one than the gap without."], "values": {"host_band_gap_eV": 1.13, "stable_charges": [0], "transition_levels": [], "formation_energy_with_fermi_level_at_valence_band_top_eV": {"0": 2.46}, "formation_energy_with_fermi_level_in_mid_gap_eV": 2.46, "growth_for_these_energies": {"favours_the_defect": "most", "chemical_potentials_from_elements_at_0_K_eV": {"Se": -0.48, "O": -2.06}, "in_equilibrium_with": ["elemental Cu", "solid Cu₃Se₂ from the Materials Project", "solid Bi₂Se₃ from the Materials Project"]}, "opposite_growth": {"chemical_potentials_from_elements_at_0_K_eV": {"Se": -0.48, "O": -1.65}, "in_equilibrium_with": ["elemental Cu", "solid Bi₂CuO₄ from the Materials Project"], "adds_to_formation_energy_eV": 0.4}}, "structure": {"origin_choice": 2, "cell": {"a": 3.916, "c": 9.035}, "sites": [["Bi", "2c", 0.25, 0.25, 0.3612], ["Cu", "2a", 0.75, 0.25, 0], ["O", "2b", 0.75, 0.25, 0.5], ["Se", "2c", 0.25, 0.25, 0.8276]], "relaxed_in": "r²SCAN", "starting_structure": "a calculated one from the Materials Project"}, "ground_state": {"method": "r²SCAN", "program": "our DFT code", "energy_above_hull_meV_per_atom": 0, "magnetic_order": "none"}, "notes_on_the_results": {"notes": ["Aligned by the mean electrostatic potential, HSE06's valence-band top lies 0.55 eV below r²SCAN's, and its conduction-band bottom 0.05 eV above r²SCAN's, whose gap is 0.54 eV with the supercell's settings. These values leave out spin–orbit coupling, which narrows the ground state's gap by 0.35 eV. Unless it is said below, a deep level stays put while those edges move, so its depth changes by that edge's shift.", "The defect is neutral at every Fermi level, with no level in the gap.", "At a charge of 0, it has 4 Bi at 2.69 to 2.72 Å and 4 O at 2.84 to 3.00 Å, where O had 4 Bi at 2.33 Å and 4 O at 2.77 Å, and lies 0.3 Å off the site, and one Bi atom has moved 0.7 Å away from the defect's site."], "on_the_method": {"known_error": "This sort of defect wasn't checked systematically, but donors' levels deeper than 0.1 eV were 0.4 eV from measured ones on average, and anion vacancies' 0.6 eV; formation energies were 0.5 eV off for Schottky and Frenkel pairs, nearly all in halides, and a like calculation of neutral oxygen vacancies was 0.8 eV off."}}, "run_times": {"this_property": ["Our DFT code, r²SCAN single point (8 atoms, 64 k-points): 7 s on 4 vCPUs (Intel Xeon).", "Our DFT code, r²SCAN single point (8 atoms, 256 k-points): 6 s on 4 vCPUs (Intel Xeon).", "Our DFT code, HSE06 single point with band energies (8 atoms, 147 k-points, bands at 6 k-points): 1.7 min on 16 vCPUs (Intel Xeon).", "Our DFT code, r²SCAN single point with band energies (8 atoms, 128 k-points, bands at 4 k-points): 8 s on 4 vCPUs (Intel Xeon).", "Our DFT code, r²SCAN DFPT Γ-point phonons, permittivity and Born charges with their ground state (8 atoms, 256 k-points, 1,014-point k-mesh for the density and further k-points of its own for the field's response): 2.1 min on 4 vCPUs (AMD EPYC 9R45).", "Our DFT code, r²SCAN DFPT Γ-point phonons with their ground state (8 atoms, 1,152 k-points): 6 s on one H100 GPU.", "pydefect, finite-size charge corrections, 12 runs: 2 to 4 s each on 4 vCPUs (AMD EPYC), summing to 31 s.", "Its runs, timed or not, include those on the perfect crystal, and any on an element, but not those behind its hull of competing phases."]}}